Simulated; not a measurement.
{"formula": "SrCaTe2", "space_group": "P6_3/mmc", "property": "spin–orbit splittings at the band edges", "method": {"name": "r²SCAN with spin–orbit coupling", "program": "dft", "known_error": "In our tests on 11 semiconductors with no atom heavier than tellurium, r²SCAN's split-off energies were typically 5% under the measured ones (in Carrier and Wei, arXiv:cond-mat/0403409), while its gaps are usually too narrow, and its spin splittings have had only one test against measurement (Sakano et al., arXiv:1205.3005)."}, "notes": ["The bands, and so the gap, were made self-consistent with spin–orbit coupling, with no atom moved.", "The crystal has an inversion, which with time reversal keeps every level twofold, so no band's spins are split.", "The remaining notes are on the crystal's structure and ground state.", "The gap in r²SCAN+rVV10 is typically 20 to 30% too narrow, by our tests.", "With spin–orbit coupling a gap in r²SCAN+rVV10 is usually too narrow, so it needn't be nearer the real one than the gap without."], "caution": "The crystal's structure or ground state is in some doubt; see the notes after the results.", "values": {"r²SCAN_gap_without_the_coupling_eV": 1.82, "r²SCAN_gap_with_the_coupling_eV": 1.68, "valence_top_at": "Γ", "conduction_bottom_at": "M", "valence_spin_splitting_meV": 0, "valence_spin_splitting_coefficient_α_eV_Å": 0, "conduction_spin_splitting_meV": 0, "conduction_spin_splitting_coefficient_α_eV_Å": 0}, "structure": {"cell": {"a": 4.539, "c": 15.495}, "sites": [["Sr", "2c", "1/3", "2/3", 0.25], ["Ca", "2a", 0, 0, 0], ["Te", "4f", "1/3", "2/3", 0.6166]], "relaxed_in": "r²SCAN+rVV10", "starting_structure": "a calculated one from the Alexandria database"}, "ground_state": {"method": "r²SCAN+rVV10", "program": "dft", "energy_above_hull_meV_per_atom": 62, "magnetic_order": "none"}, "notes_on_the_results": {"notes": ["Without the coupling, neither edge is a threefold level that lies clear of the other bands, so no split-off energy is given.", "The remaining notes are on the crystal's structure and ground state.", "Another structure of this formula, one from Alexandria in space group R-3m, lies 56 meV per atom below the crystal."]}, "run_times": {"this_property": ["r²SCAN single point, 2 runs (8 atoms): 4 s (50 k-points) and 6 s (192 k-points) on 4 vCPUs (AMD EPYC).", "r²SCAN single point with band energies, 2 runs (8 atoms, 50 k-points): 7 s (bands at 28 k-points) and 10 s (bands at 44 k-points) on 4 vCPUs (AMD EPYC).", "r²SCAN+SOC single point with band energies (8 atoms, 50 k-points, with a search for the band edges over many further k-points): 8 s on 16 vCPUs (AMD EPYC).", "Together these used 3.9 vCPU-minutes."]}}